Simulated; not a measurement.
{"step": "cyclo[CCH2CH(O)CHCHCH]* + O* → cyclo[CCHCH(O)CHCHCH]* + OH*", "face": "Mo(110)", "about": "Part of a network of reactions for the thermal atomic layer deposition of Mo on itself. The slab was cut from the crystal at rev-vdW-DF2's lattice (a = 3.149 Å), and is 6.7 Å thick, with its lowest 50% of atoms held. In rev-vdW-DF2's tests of this slab with Cl, CO and an adatom, a finer k-mesh than the energies' moved an energy of adsorption by up to 0.03 eV (1.5%), a wider cell (where the site was the same) by 0.02 eV (0.8%), and more held layers by 0.02 eV (0.9%), where the percentages are of those energies' mean size. ", "method": "Plane-wave PAW DFT in our DFT code. rev-vdW-DF2 made the structures and vibrations, from starts that learned potentials proposed, and r²SCAN+rVV10, optB88-vdW and RPBE are single points on those structures. optB88-vdW is close kin to rev-vdW-DF2, so their agreement shows little, and RPBE has no dispersion, so it binds large fragments too weakly. A star marks what is adsorbed. Each fragment is alone in its cell on a clean face, where a film that grows is crowded and rough. Energies are electronic, with no zero-point energy unless they say so. The slab is Mo64, with its lowest 32 atoms held, in a cell of 1.12 nm² by 22.5 Å, with a dipole correction. Its k-mesh is 2×2 shifted for structures and 3×3 for energies, which are extrapolated from a Gaussian smearing of 0.2 eV. Each energy had a search for lower electronic states. rev-vdW-DF2's also tested for a magnet, and the other methods have spin only where it found one. Wavenumbers are with the slab held still, so by the reduced mass the stretch of a bond to one of its atoms is too low, by up to about half where that atom is much the lighter. Reactants and products are each at their lowest found, and apart, from runs that aren't among those timed here. Atoms count as bonded within 1.22 times the sum of their covalent radii plus 0.1 Å, and hollows of different stacking aren't told apart.", "search": "The learned potential PET-MAD began 18 scans and 40 guesses with the bonds half made, and refined the lowest, which it also tried at 24 other places. Another learned potential climbed from 32 copies of the lowest tops. DFT tried 4 of the lowest paths, and a lower one may exist. Moves between sites and conformers are taken to be faster than the step. One calculator jumped between all these structures, which is the likely cause of any warning on its trajectory's energy.", "known_errors": ["Against 15 barriers of small molecules on Ru, Rh, Ir and NiAl, derived from measurements (three are those of functionals that match molecular beams, one of them RPBE), the mean absolute error was 0.41 eV (46% of the mean size) in rev-vdW-DF2, 0.50 (55%) in r²SCAN+rVV10, 0.35 (39%) in optB88-vdW and 0.16 (18%) in RPBE. On average rev-vdW-DF2 put the 7 from the gas 0.56 eV (77%) too low, the 5 splittings on the surface 0.29 eV (31%) too low and the 3 recombinations 0.28 eV (22%) too high. In rev-vdW-DF2, 29 differences between them of over 0.2 eV (0.87 on average) were 58% off, and 86% had the right sign. So rev-vdW-DF2 missed our pass mark (0.2 eV and 25%, with differences under 50% off and 85% right in sign). RPBE met it. Trends between faces are barely tested. No measured case had a halogen, a precursor or a large ligand, or was on Mo or a silicide.", "A random 162 steps were searched again on PET-MAD alone, about three times as hard and from another seed. In rev-vdW-DF2 its top was over 0.1 eV lower (about 14% of a typical barrier) in 24, and that much higher in 11. Only 10 of the lower ones were converged saddles that lead to the products, and those were at most 0.5 eV lower.", "As a test of the program alone, VASP made r²SCAN+rVV10 single points on the same structures for 1099 steps of smaller fragments without spin. Its barriers differed from our DFT code's by a mean 0.004 eV (0.6% of their mean size), and by at most 0.03."], "outcome": "The top is a saddle that was converged on DFT's forces, with a negative curvature along its mode. DFT relaxations from its two sides gave the structures before and after it. Those could stop at 0.05 eV/Å, so either may be a shelf and no true minimum.", "top_above_the_reactants_eV": {"rev-vdW-DF2": 1.44, "r²SCAN+rVV10": 1.53, "optB88-vdW": 1.55, "RPBE": 1.48, "range": "0.11 eV, 7% of their mean size (0.11 eV without RPBE)"}, "reaction_energy_eV": {"rev-vdW-DF2": 0.84, "r²SCAN+rVV10": 0.9, "optB88-vdW": 0.88, "RPBE": 0.84, "range": "0.06 eV, 7% of their mean size (0.06 eV without RPBE)", "signs": "agree"}, "rates": {"about": "By transition-state theory, at kT/h over the highest in free energy of the top and the two sides, with no tunnelling, diffusion or count of equivalent paths. Where two fragments meet, a constant is per site, and is to be multiplied by both coverages. The adsorbate's atoms vibrate harmonically on a rigid slab, with imaginary modes and those under 50 cm⁻¹ raised to that, which understates the entropy of what is loosely bound.", "°C": [200, 300, 400], "forward": {"rev-vdW-DF2_zero_point_change_to_the_top_eV": -0.19, "rev-vdW-DF2_prefactor_over_the_top_at_300_°C_per_s": "9.0e+12", "log10_rate_constant_per_s": {"rev-vdW-DF2": [-0.5, 1.9, 3.6], "r²SCAN+rVV10": [-1.4, 1.2, 3.0], "optB88-vdW": [-1.6, 1.0, 2.8], "RPBE": [-0.9, 1.6, 3.4], "range": [1.1, 0.9, 0.8], "range_without_RPBE": [1.1, 0.9, 0.8]}}, "backward": {"rev-vdW-DF2_zero_point_change_to_the_top_eV": -0.15, "rev-vdW-DF2_prefactor_over_the_top_at_300_°C_per_s": "4.9e+12", "log10_rate_constant_per_s": {"rev-vdW-DF2": [7.8, 8.7, 9.3], "r²SCAN+rVV10": [7.5, 8.5, 9.1], "optB88-vdW": [7.1, 8.1, 8.8], "RPBE": [7.4, 8.3, 9.0], "range": [0.7, 0.6, 0.5], "range_without_RPBE": [0.7, 0.6, 0.5]}}}, "in_rev-vdW-DF2": {"apart": {"cyclo[CCH2CH(O)CHCHCH]*": "O to 3 Mo; C to 1 Mo (×2); C to 2 Mo; C to 3 Mo", "O*": "O to 3 Mo", "OH*": "O to 3 Mo", "cyclo[CCHCH(O)CHCHCH]*": "O to 2 Mo; C to 1 Mo (×2); C to 3 Mo; C to 2 Mo (×2)"}, "along_the_path": {"before": {"eV_against_the_top_on_the_structures_mesh": -1.39, "parting_C11–H13_Å": 1.12, "forming_H13–O14_Å": 2.5, "bonded": "O to 2 Mo; C to 2 Mo (×2); C to 1 Mo (×2); C to 3 Mo; O to 3 Mo"}, "top": {"eV_against_the_top_on_the_structures_mesh": 0.0, "parting_C11–H13_Å": 1.65, "forming_H13–O14_Å": 1.22, "bonded": "O to 2 Mo; C to 2 Mo (×2); C to 1 Mo (×2); C to 3 Mo; O to 3 Mo"}, "after": {"eV_against_the_top_on_the_structures_mesh": -0.63, "parting_C11–H13_Å": 3.35, "forming_H13–O14_Å": 0.97, "bonded": "O to 2 Mo; C to 2 Mo (×2); C to 1 Mo (×2); C to 3 Mo; O to 3 Mo"}}, "at_the_top": {"bonds_to_the_slab_Å": {"O1–Mo(s)": [2.1, 2.12], "C4–Mo(s)": [2.37, 2.61], "C6–Mo(s)": [2.26], "C8–Mo(s)": [2.22, 2.68], "C10–Mo(s)": [2.15, 2.22, 2.41], "C11–Mo(s)": [2.26], "O14–Mo(s)": [2.11, 2.17, 2.23]}, "own_bonds_Å": {"O1–C2": 1.49, "C2–C4": 1.53, "C4–C6": 1.45, "C6–C8": 1.43, "C8–C10": 1.47, "C2–C11": 1.52, "C10–C11": 1.54, "H13–O14": 1.22}, "bader_charge_e": -2.7, "bader_charges_e": {"O1": -1.04, "C2": 0.41, "C4": -0.26, "C6": -0.15, "C8": -0.23, "C10": -0.58, "C11": -0.29, "O14": -1.14}, "work_function_eV": {"clean": 4.84, "with_it": 4.24}, "d_band_centre_of_the_bonded_atoms_when_clean_eV": -0.21, "largest_move_of_a_slab_atom_Å": 0.24, "wavenumbers_cm-1": "1332i 154 177 229 250 300 317 354 380 393 428 442 474 506 531 583 648 711 753 760 787 816 836 921 940 970 1015 1044 1080 1106 1171 1187 1232 1240 1259 1323 1348 2803 2908 2953 2982 3059", "structure_Å": "O1 0.00 0.00 1.73; C2 0.43 -1.16 2.55; H3 0.25 -0.86 3.59; C4 1.93 -1.28 2.24; H5 2.49 -0.40 2.57; C6 2.64 -2.53 2.43; H7 3.62 -2.57 2.90; C8 1.94 -3.71 2.01; H9 2.34 -4.71 2.28; C10 0.56 -3.51 1.55; C11 -0.33 -2.42 2.18; H12 -0.94 -2.83 3.00; H13 -1.74 -1.74 1.65; O14 -2.72 -1.07 1.40; Mo(s) -1.40 0.12 0.15; Mo(s) 1.31 0.06 0.09; Mo(s) 2.25 -2.45 0.21; Mo(s) 3.11 -5.10 0.05; Mo(s) 0.32 -5.12 0.04; Mo(s) -0.55 -2.61 -0.07; Mo(s) -3.29 -2.59 0.04; Mo(s) -4.14 0.03 0.07"}}, "run_times": ["a search for a fragment's poses with the learned potential PET-MAD (77 atoms): 379 s on 16 vCPUs (AMD EPYC).", "a search for a step's saddles with the learned potential PET-MAD (78 atoms): 1,674 s on 16 vCPUs (AMD EPYC).", "rev-vdW-DF2 search for a saddle and its ends in our DFT code, with the learned potential PET-MAD choosing the steps, 2 runs (78 atoms): 500 to 1,113 s each on 16 vCPUs (AMD EPYC).", "rev-vdW-DF2 relaxation of a slab in our DFT code (64 atoms): 29 s on 16 vCPUs (AMD EPYC).", "rev-vdW-DF2 single point on a slab in our DFT code, with a search for lower electronic states, 3 runs (64 to 78 atoms): 19 to 466 s each on 16 vCPUs (AMD EPYC).", "r²SCAN+rVV10 single point on a slab in our DFT code, with a search for lower electronic states, 2 runs (64 to 78 atoms): 123 to 192 s each on 16 vCPUs (AMD EPYC).", "optB88-vdW single point on a slab in our DFT code, with a search for lower electronic states, 2 runs (64 to 78 atoms): 37 to 73 s each on 16 vCPUs (AMD EPYC).", "RPBE single point on a slab in our DFT code, with a search for lower electronic states, 2 runs (64 to 78 atoms): 32 to 70 s each on 16 vCPUs (AMD EPYC).", "searches for saddles and their ends with a learned potential, and not DFT (78 atoms): 14 s on one shared H100.", "rev-vdW-DF2 force constants of an adsorbate by finite differences in our DFT code, 3 runs (78 atoms): 422 to 758 s each on 16 vCPUs (AMD EPYC)."]}